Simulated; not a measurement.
{"formula": "MgAl5", "space_group": "P1", "property": "optical response and colour of a metal", "method": {"name": "r²SCAN", "program": "dft", "known_error": "In our tests on 21 metals, its reflectance near 633 nm missed the measured one by 4 percentage points in the median, but by 19 to 28 in copper, TiN and AuAl₂, and in an earlier test by 38 in VN."}, "notes": ["The spectrum is that of independent particles, without local fields or spin–orbit coupling. The free electrons' damping isn't calculated, but taken as 0.1 eV. The transitions between bands are smeared by 0.1 eV, and their lifetimes, which would smooth peaks and dips, are left out.", "A reflectance is a flat surface's at normal incidence, and the colour is that of its mirror reflection in daylight. They and ε are means over polarisations. The film is free-standing and has that mean ε, and the sunlight is AM1.5G. The sphere is far smaller than the wavelength, and a value for a range is a mean over photon energy.", "The lowest plasmon is taken as the first energy at which ε₁ rises through zero with an ε₂ under 2, or under 5 if that zero is sharp. The strongest peak of energy loss can lie far higher. Over 8 eV ε₁ often grazes zero, so the plasmon can be many eV wide, and another zero could have counted. Its energy hasn't been tested against measurement."], "structure": {"cell": {"a": 2.88, "b": 5.514, "c": 6.827, "alpha": 104.85, "beta": 91.24, "gamma": 103.57}, "sites": [["Mg", "1a", 0, 0, 0], ["Al", "1a", 0.2811, 0.5518, 0.0589], ["Al", "1a", 0.3349, 0.6706, 0.6613], ["Al", "1a", 0.6115, 0.2322, 0.7188], ["Al", "1a", 0.6721, 0.3445, 0.3428], ["Al", "1a", 0.9407, 0.8965, 0.3935]], "relaxed_in": "r²SCAN", "starting_structure": "a calculated one from the Alexandria database"}, "values": {"unscreened_plasma_energy_of_free_electrons_eV": 10.22, "least_unscreened_plasma_energy_over_polarisations_eV": 9.84, "polarisation_of_plasmon_and_onset": "none, as they are those of the mean ε", "lowest_plasmon_eV": 15.11, "interband_onset_eV": null, "reflectance_percent": {"450 nm": 92, "550 nm": 92, "633 nm": 92, "650 nm": 92}, "permittivity_at_633_nm": {"ε1": -54, "ε2": 17}, "interband_ε2": {"0.5 eV": 195, "0.75 eV": 139, "1 eV": 85, "1.25 eV": 55, "1.5 eV": 35, "2 eV": 15, "3 eV": 4.6, "5 eV": 1.0}, "plasmonic_quality_−ε1/ε2_at_633_nm": 3.2, "colour_CIELAB": {"L*": 97, "a*": 0, "b*": 0, "C*": 0}, "sunlight_absorbed_by_an_opaque_piece_percent": 8, "daylight_through_a_10_nm_film_percent": 10, "width_of_hyperbolic_range_eV": 0.0, "absorption_of_a_small_sphere_in_water_um2_per_um3": {"400 to 700 nm": 2.3, "700 to 1350 nm": 0.61}, "mean_interband_ε2_from_800_to_2500_nm": 95}, "ground_state": {"method": "r²SCAN", "program": "dft", "energy_above_hull_meV_per_atom": 62, "magnetic_order": "none"}, "notes_on_the_results": {"notes": ["The free electrons' plasma energy is 10.22 eV (10.7 at 50° from b, 10.1 at 36° from a and 9.8 at 28° from c). With the transitions between bands, the lowest plasmon lies at 15.11 eV, where the mean ε₁ rises through zero and ε₂, with the free electrons' part, is 0.05.", "The mean ε₂ of the transitions between bands is already over 1 at 0.3 eV, the lowest energy that is looked at, so no onset is given. A clear window, in which it stays under 1 just above the plasmon, is looked for only where the plasmon lies under 5 eV.", "At 633 nm, depending on the polarisation, the reflectance runs from 91 to 94%, a contrast of 3 points.", "The absorption of a small sphere of it in water has no strong, clear peak between 0.5 and 5 eV, but rises to 28 μm² per μm³ by 5 eV. The sphere's plasmon needs ε₁ near −3.5 and a small ε₂."]}, "run_times": {"this_property": ["r²SCAN single point with independent-particle optics (6 atoms, 624 k-points, 156-point k-mesh for the optics, 46 bands, k·p interpolation between the k-points): 53 s on 16 vCPUs (AMD EPYC)."]}}